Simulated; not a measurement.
{"formula": "BiCoSbO6", "space_group": "P4_2nm", "property": "plasma frequency and Fermi velocity", "method": {"name": "r²SCAN+U (U = 2.3 eV on Co)", "program": "The DFT code and BoltzTraP2 26.3.1", "known_error": "In our tests on 28 metals, its plasma frequencies missed the measured ones by 13% in the median and were mostly too high, most of all in the magnets Fe and FeSn, at 1.7 and 2.6 times the measured."}, "notes": ["BoltzTraP2 interpolated the bands from 996 irreducible k-points. The sums over the Fermi surface are at 300 K, without spin–orbit coupling. The plasma frequency is Drude's, unscreened. All electrons are taken to have one mean free path λ, which isn't calculated. Correlations that make electrons heavier are left out.", "These figures depend on the U, and this method can leave a real Mott insulator metallic.", "These are the figures of the magnetic order that is given, and can change much with that order.", "The remaining notes are on the crystal's structure and ground state.", "r²SCAN+U can choose the wrong magnetic order, or give one to a crystal that really has none."], "caution": "Some of these results are doubtful; see the notes after them.", "structure": {"cell": {"a": 4.753, "c": 9.578}, "sites": [["Bi", "2a", 0, 0, 0], ["Co", "2a", 0, 0, 0.3316], ["Sb", "2a", 0, 0, 0.6655], ["O", "4c", 0.1871, 0.1871, 0.5051], ["O", "4c", 0.1942, 0.1942, 0.8245], ["O", "4c", 0.2027, 0.2027, 0.1675]], "relaxed_in": "r²SCAN+U (U = 2.3 eV on Co)", "starting_structure": "a calculated one from the Alexandria database"}, "values": {"plasma_frequency_eV": 0.39, "rms_fermi_velocity_1e5_m_per_s": 1.95, "resistivity_times_mean_free_path_1e-16_ohm_m2": null, "lowest_plasma_frequency_eV": 0.38, "highest_plasma_frequency_eV": 0.41, "resistivity_times_mean_free_path_along_best_axis_1e-16_ohm_m2": 971, "resistivity_times_mean_free_path_along_worst_axis_1e-16_ohm_m2": null}, "ground_state": {"method": "r²SCAN+U", "program": "dft", "energy_above_hull_meV_per_atom": 55, "magnetic_order": "antiferromagnetic"}, "notes_on_the_results": {"notes": ["The plasma frequency is 0.38 eV in the ab plane and 0.41 along c, with a root mean square of 0.39. On their own k-mesh, these sums have 0.019 states per eV and atom at the Fermi level.", "The resistivity times λ is 1100 × 10⁻¹⁶ Ω m² in the ab plane and 971 along c, with a harmonic mean of 1100. A product of over 999 isn't given as a value, since it is only rough, and the k-mesh's noise can make it far too low.", "In this method it has few carriers, whose number rests on a slight overlap of the bands, so these figures are only rough.", "The remaining notes are on the crystal's structure and ground state.", "The crystal comes out as a metal with its U, which suits insulators: a U favours moments, and an order of charges or orbitals that would open a gap can be missed."]}, "run_times": {"this_property": ["r²SCAN+U single point with band energies, 10 runs (36 atoms, 216 k-points, spin-polarised): from 2.5 min (bands at 63 k-points) to 7.8 min (bands at 332 k-points) on 16 vCPUs (AMD EPYC), summing to 53 min.", "BoltzTraP2, band interpolation and Boltzmann transport, 4 runs (36 atoms, 10 bands): from 3 s (368 irreducible k-points) to 6 s (996 irreducible k-points) on 4 vCPUs, summing to 17 s.", "Together these used 14 vCPU-hours."]}}